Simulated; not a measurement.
{"formula": "EuWO4", "space_group": "I-4", "property": "relaxed structure and ground state", "method": {"name": "PBE+U (U = 6.2 eV on W)", "program": "dft", "in_general": "The crystal is relaxed with density functional theory in a plane-wave PAW code, using PBE+U, with spin. That is PBE, a GGA functional, with Dudarev's U of 2.4 eV on V, 2.8 eV on Cr, 3.9 eV on Mn, 3.5 eV on Fe, 3.32 eV on Co, 6.2 eV on Ni, 4.38 eV on Mo and 6.2 eV on W. DFT starts from a learned potential's guess (PET-MAD or PET-OMat) where that lies near the starting structure, and from the starting structure too where the guess goes far. A few collinear magnetic orders are tried wherever a moment survives, and the relaxation keeps the starting symmetry unless such an order, or an order of the orbitals, lowers it. All this is at 0 K, for perfectly ordered crystals, without zero-point energy, spin–orbit coupling or long-range dispersion forces. Each U acts on the metal's d orbitals, made orthogonal to its neighbours' orbitals. The values are those that Wang et al. use (2021, Sci. Rep. 11, 15496), but we refitted V's, Cr's and Fe's to measured enthalpies, since theirs act on other orbitals and are too strong on these. With a U the d electrons can settle in several states, so the DFT code searches for the lowest within the cell. Where its orbitals have less symmetry than the crystal, the atoms are free to follow.", "caveats": ["The reference energies of O₂, F₂, Cl₂ and each metal with a U, and most values of U, were fitted to measured formation enthalpies, which may have included this crystal's."]}, "caution": "Some of these results are doubtful; see the notes after them.", "structure": {"cell": {"a": 5.409, "c": 11.682}, "sites": [["Eu", "2a", 0, 0, 0], ["Eu", "2c", 0, 0.5, 0.25], ["W", "2b", 0, 0, 0.5], ["W", "2d", 0, 0.5, 0.75], ["O", "8g", 0.1528, 0.2367, 0.4172], ["O", "8g", 0.157, 0.7506, 0.8311]], "relaxed_in": "PBE+U (U = 6.2 eV on W)", "starting_structure": "a calculated one from the Open Quantum Materials Database", "before_relaxation": {"space_group": "I4_1/a", "origin_choice": 2, "cell": {"a": 5.283, "c": 11.446}, "sites": [["Eu", "4a", 0, 0.25, 0.125], ["W", "4b", 0, 0.25, 0.625], ["O", "16f", 0.154, 0.0097, 0.7117]]}}, "values": {"volume_Å3_per_atom": 14.24, "density_g_per_cm3": 7.77, "formation_energy_eV_per_atom": -2.767, "band_gap_eV": 0.0, "magnetic_order": "ferromagnetic", "net_spin_moment_μB_per_formula_unit": 7.0, "largest_atomic_spin_moment_μB": 6.46}, "notes_on_the_results": {"notes": ["Relaxed EuWO₄: space group I-4, which is within 0.1 Å of space group I4_1/a, 12 atoms in the primitive cell, 14.24 Å³ per atom, 7.77 g/cm³", "The crystal began in space group I4_1/a with 12 atoms in the primitive cell, and lost some of that symmetry.", "Neighbours: Eu1 has 8 O (4 at 2.54 and 4 at 2.55 Å) [EuO₈ triangular dodecahedron]. Eu2 has 8 O (4 at 2.48 and 4 at 2.55 Å) [EuO₈ triangular dodecahedron]. W1 has 4 O at 1.81 Å [WO₄ tetrahedron, angles 107 to 115°]. W2 has 4 O at 1.86 Å [WO₄ tetrahedron, angles 105 to 119°]. O1 has 1 W at 1.81 Å and 2 Eu at 2.55 Å. O2 has 1 W at 1.86 Å and 2 Eu at 2.48 and 2.54 Å. The shortest Eu–W distance is 3.82 Å, Eu–Eu 3.98 Å and W–W 3.98 Å.", "Formation energy: −2.767 eV per atom, from bcc Eu (space group Im-3m, taken as ferromagnetic), W's fitted energy and O₂'s fitted energy.", "PBE binds trivalent Eu too weakly, by about 0.5 eV for each Eu atom beyond its usual error, in our test against measurement.", "Magnetism: ferromagnetic, with a net moment of 7.00 μB per formula unit (μ₀M = 0.955 T). The moments within atomic spheres, whose radii are about 0.4 of each atom's shortest bond and so grow with it, are Eu1 6.46, Eu2 6.42, W1 0.04, W2 0.34, O2 −0.03 μB.", "This is the lowest state found from 16 collinear starts. On the structure relaxed from parallel spins, rougher runs with fewer k-points give the states these energies in meV per Eu, by the share of pairs that are opposed: parallel, 0; none of W2–W2 at 5.41 Å, all at 6.98 Å, half of Eu1–Eu2 at 3.98 Å and all of Eu2–W2 at 5.84 Å, +18.7; half of W2–W2 at 5.41 Å, half at 6.98 Å, 1/4 of Eu1–Eu2 at 3.98 Å and half of Eu2–W2 at 5.84 Å, +29; all of W2–W2 at 5.41 Å, half at 6.98 Å, half of Eu1–Eu2 at 3.98 Å and none of Eu2–W2 at 5.84 Å, +38. With each relaxed and with the full k-points, the best other state lies 17.4 meV per Eu higher. The list leaves out further states, from +38 up.", "The W ions lie on a symmetry axis with their d level partly filled. Uniform strains that split it led to no clearly lower state, but no run started from a Jahn–Teller distortion that alternates from ion to ion. So PBE+U could have missed a gap that needs such a distortion, or an order of the orbitals or charges.", "Occupations of the d shells' natural orbitals, out of 1 for each spin, with U = 6.2 eV on W: W1, majority 0.39, 0.37 × 4 and minority 0.38, 0.36 × 2, 0.35, 0.33; W2, majority 0.87, 0.37, 0.35, 0.34 × 2 and minority 0.35, 0.31 × 2, 0.30, 0.22.", "These electrons may settle in several states, and this is the lowest that a search found in this cell. Their orbitals have less symmetry than the starting structure, and the atoms were free to follow.", "Band gap (PBE+U): none, or under 0.05 eV, as the valence and conduction bands touch or nearly do. The density of states at the Fermi level, averaged over about 0.1 eV, is 0.84 per eV per atom. Its spin polarisation is 100%, in favour of the majority spin. It is a half-metal: the minority spin has a gap of 4.34 eV, with the Fermi level 2.95 eV above the gap's lower edge. But PBE puts europium's filled 4f states too high, which often closes a gap, and makes what is said of the two spins unreliable. The electrons here nearly fill whole bands, so the real crystal may well be a semiconductor."], "on_the_method": {"caveats": ["The density of states at the Fermi level, averaged over about 0.1 eV, is 0.84 per eV per atom. Its spin polarisation is 100%, in favour of the majority spin. It is a half-metal: the minority spin has a gap of 4.34 eV, with the Fermi level 2.95 eV above the gap's lower edge. But PBE puts europium's filled 4f states too high, which often closes a gap, and makes what is said of the two spins unreliable.", "PBE binds trivalent Eu too weakly, by about 0.5 eV for each Eu atom beyond its usual error, in our test against measurement."]}}, "run_times": {"this_calculation": ["The learned potential PET-OMat, first guess at the structure, which DFT may not use (12 atoms): 13 s on 4 vCPUs (AMD EPYC).", "PBE+U single point, 19 runs (12 atoms, spin-polarised): from 14 s (75 k-points) to 1.7 min (128 k-points, light settings) on 4 vCPUs, summing to 18 min.", "PBE+U single point, 6 runs (spin-polarised): from 24 s (24 atoms, 64 k-points, light settings) to 6.0 min (24 atoms, 300 k-points) on 16 vCPUs (AMD EPYC), summing to 10 min.", "PBE+U search for the lowest filling of the orbitals, 3 runs (12 atoms, 16 k-points, spin-polarised, light settings): 20 s to 2.6 min each on 4 vCPUs, summing to 4.7 min.", "PBE+U relaxation, 3 runs (spin-polarised): from 22 s (12 atoms, 245 k-points, 2 steps) to 8.4 min (24 atoms, 300 k-points, 9 steps) on 16 vCPUs (AMD EPYC), summing to 10 min.", "PBE+U single point with band energies, 3 runs (12 atoms, 600 k-points, spin-polarised): from 37 s (bands at 13 k-points) to 56 s (bands at 168 k-points) on 16 vCPUs (AMD EPYC), summing to 2.2 min.", "Together these used 7.5 vCPU-hours."]}}